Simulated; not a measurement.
{"formula": "HfPtSi2", "space_group": "Cmcm", "property": "orbital make-up of the electronic states", "method": {"name": "r²SCAN, with Löwdin's projections of the states", "program": "our DFT code", "known_error": "In our tests on 61 crystals, our DFT code and VASP agreed within 0.05 eV on a centre and 1 point on a share nine times in ten, but another choice of orbitals often changes a share by 10 to 60% of itself, and typically moves a centre by 0.1 eV, or by 0.3 for an early metal's d and 0.7 for a metal's p."}, "notes": ["Our DFT code projects the states on free atoms' orbitals, made orthogonal by Löwdin's method, and our own script averages over energy, so counts and shares are approximate.", "A shell's centre is the mean energy of the middle 80% of its filled states, over all its element's atoms, and its marks are the means around their 10% and 90% points. Its count includes its share of the bonds, so a formally empty shell has one too.", "Energies are from the Fermi level, and states are counted down to −12 eV, or −17 for Hf 5d and Si 3p. A shell may have gaps between its marks, so its centre is a mean and needn't be a level. Weight in a distant band can pull a mark far out, and the centre too.", "Densities of states are of both spins, and are converged to about 5%, except beside narrow peaks and in dips. Those at the Fermi level are averaged over about 0.1 eV, so beside a steep edge they take in its tail.", "The rest of the states lies in shells that aren't named, such as most elements' outer s, or in no orbital, as between the atoms. Most metals' empty p shells aren't projected on, so their neighbours' counts and shares take in part of that weight.", "These states are calculated without spin–orbit coupling, which would split Hf 5d and Pt 5d."], "values": {"filled_shells": {"Hf 5d": {"electrons_per_atom": 3.2, "centre_eV": -3.03, "lower_mark_eV": -8.0, "upper_mark_eV": -0.7}, "Pt 5d": {"electrons_per_atom": 8.9, "centre_eV": -5.33, "lower_mark_eV": -7.5, "upper_mark_eV": -3.0}, "Si 3p": {"electrons_per_atom": 2.9, "centre_eV": -5.15, "lower_mark_eV": -9.5, "upper_mark_eV": -1.6}}, "states_at_the_fermi_level_per_eV_per_atom": 0.15, "mean_states_per_eV_per_atom_in_ranges_from_the_fermi_level": {"−1.5 to 0 eV": 0.32, "−0.3 to 0 eV": 0.13, "0 to 0.3 eV": 0.24, "0 to 1.5 eV": 0.37}, "shares_at_the_fermi_level_percent": {"Hf 5d": 57, "Si 3p": 19, "Pt 5d": 7, "the rest": 17}, "states_at_the_fermi_level_per_eV_per_atom_of_its_element": {"Hf 5d": 0.34, "Pt 5d": 0.043, "Si 3p": 0.056}}, "structure": {"cell": {"a": 3.705, "b": 17.895, "c": 3.894}, "sites": [["Hf", "4c", 0, 0.0795, 0.25], ["Pt", "4c", 0, 0.3335, 0.25], ["Si", "4c", 0, 0.4642, 0.25], ["Si", "4c", 0, 0.7467, 0.25]], "relaxed_in": "r²SCAN", "starting_structure": "a calculated one from the Alexandria database"}, "ground_state": {"method": "r²SCAN", "program": "our DFT code", "energy_above_hull_meV_per_atom": 94, "magnetic_order": "none"}, "notes_on_the_results": {"notes": ["Within 1.5 eV of the Fermi level the density of states, per eV and atom and averaged over about 0.1 eV, is highest (0.51) at the upper end of that range. Within 1.5 eV of the Fermi level it is lowest (0.13) at −0.10 eV."]}, "run_times": {"this_property": ["Our DFT code, r²SCAN single point with density of states (8 atoms, 900 k-points, 5,508-point k-mesh for the density of states): 61 s on 16 vCPUs (Intel Xeon)."]}}